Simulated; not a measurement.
{"material": "Y₃Ge₅ on ZnSe(001)", "family": "semiconductors under one contact", "design": {"semiconductor": "ZnSe", "face": "(001)", "contact": "Y3Ge5"}, "name": "Y₃Ge₅ on ZnSe(001)", "semiconductor": "ZnSe", "semiconductor_face": "(001)", "contact": "Y3Ge5", "contact_structure": "AlB₂ type with ordered vacancies", "contact_space_group": "P-62m", "spin": "none, so any magnetic order is left out", "terminating_element": null, "segregated_element": null, "method": "Periodic cells of alternating semiconductor and contact, each with two interfaces and its own orientation of the contact, which takes the strain. The learned potential PET-MAD chose each cell's endings and arrangement. Our DFT code then relaxed all but the semiconductor's middle in r²SCAN (PAW, 480 eV). A barrier joins r²SCAN's Fermi level to the bulk's HSE06 band edges through the electrostatic potential in that middle, with spin–orbit coupling in the valence edge. It and the interface energy are means of the cell's two interfaces. The interface energy is against the bulk semiconductor and the strained contact, whose strain energy is the learned potential's, at the chemical potentials given, which are in the middle of any range that is left free, and against the pure element for any added atoms. That with no reservoir has each cell at the potentials that favour it least, of those that the two crystals allow. A relaxation has settled once its forces are under 0.12 eV/Å and the next step promises under 0.03 eV, or once they are under 0.35 eV/Å and two steps have gained under 0.03 eV.", "check_against_measurements": {"summary": "The calculated electron barriers were compared with 84 published values, for cleanly laid metals and a few silicides on 16 semiconductors, and their difference between two semiconductors under one contact was 0.42 eV off (root mean square), or 0.38 eV without two partly finished cases. Diamond, SiC, GaN and ZnO were then set aside, as their barriers had been 0.6 to 1.2 eV off in separate checks of changing the contact, and on the other eleven it was 0.30 eV off, against 0.58 eV for predicting none, with barriers that were 0.16 eV too low on average, and nearly 0.4 eV on ZnS, ZnTe and CdTe. The difference between two contacts on one III–V crystal was worse than predicting none, and so was that between two nitrides or other such compounds on Si or Ge. On Ge, counting a later comparison, six of the seven contacts that were calculated under 0.35 eV measure 0.49 to 0.60. The ordered alloys, InAs, GaSb, AlSb, AlP, BP, BAs, BeTe, CdSe, the polar faces of CdS, compound contacts on any of these but Si and Ge, hole barriers, interface energies and the effect of changing the face are unchecked.", "properties": {"electron barrier": {"bar": "missed, with an error in a change of 0.42 eV, against a bar of 0.40 and 1.50 for predicting no change, once two partly finished cases are counted", "least_change_taken_as_resolved": "0.45 eV"}}, "failed": {"a barrier's change between two contacts on one III–V crystal": "an error in a change of 0.22 eV, against a bar of 0.40 and 0.17 for predicting no change", "a barrier's change between two nitrides or other such compounds on Si or Ge": "an error in a change of 0.36 eV, against a bar of 0.40 and 0.26 for predicting no change"}}, "notes": ["every interface is clean and at 0 K; the search lets the outer 3 to 4 Å of each crystal mix, which for a reactive metal can take up most or all of the contact, as that may be only 11 Å thick", "the search is short and can miss the lowest arrangement, and the barriers have no image lowering or band bending", "the k-mesh is shifted to leave out the zone's centre, so states at a band's very edge aren't sampled; a negative barrier means that the Fermi level lies in the band, and its size is rough", "VASP supplied the band edges' small steps from the k-mesh to the true extrema, and the spin–orbit shift"], "caution": "Some of these results are doubtful; see the notes after them.", "electron_barrier_eV": 1.09, "hole_barrier_eV": 1.21, "hse06_band_gap_eV": 2.29, "interface_energy_J_per_m2": -0.96, "interface_energy_with_no_reservoir_J_per_m2": 0.18, "values_are": "means over the cells", "cells_without_a_result": 0, "barrier_standard_error_eV": 0.1, "barrier_standard_error_is": "from the 0.14 eV by which such a contact's cells usually scatter", "chemical_potentials_against_the_elements_eV": {"Zn": -0.85, "Se": -0.85, "Y": -1.02, "Ge": -0.61}, "cells": [{"contact_face": "(11-20)", "contact_strains_percent": [0.6, -4.0], "area_angstrom2": 96.3, "formula": "Ge39Se56Y30Zn48", "electron_barrier_eV": 1.08, "hole_barrier_eV": 1.21, "interface_energy_J_per_m2": -1.01, "k_mesh": [4, 2, 1], "largest_force_eV_per_angstrom": 0.086, "relaxation_settled": true, "thickest_mixed_layer_angstrom": 0.3, "contact_atoms": 69, "contact_atoms_over_3.6_angstrom_from_the_semiconductors": 53, "structure_from_the_learned_potential": {"lattice_angstrom": [[8.015, 0.0, 0.0], [0.0, 12.022, 0.0], [1.995, -1.992, 40.971]], "species": ["Ge", "Ge", "Ge", "Ge", "Ge", "Ge", "Ge", "Ge", "Ge", "Ge", "Y", "Y", "Se", "Y", "Y", "Y", "Y", "Se", "Se", "Se", "Se", "Se", "Se", "Zn", "Zn", "Zn", "Zn", "Zn", "Zn", "Se", "Se", "Se", "Se", "Se", "Se", "Zn", "Zn", "Zn", "Zn", "Zn", "Zn", "Se", "Se", "Se", "Se", "Se", "Se", "Zn", "Zn", "Zn", "Zn", "Zn", "Zn", "Se", "Se", "Se", "Se", "Se", "Se", "Zn", "Zn", "Zn", "Zn", "Zn", "Zn", "Se", "Se", "Se", "Se", "Se", "Se", "Zn", "Zn", "Zn", "Zn", "Zn", "Zn", "Se", "Se", "Se", "Se", "Se", "Se", "Zn", "Zn", "Zn", "Zn", "Zn", "Zn", "Se", "Se", "Se", "Se", "Se", "Se", "Zn", "Zn", "Zn", "Zn", "Zn", "Zn", "Se", "Se", "Se", "Se", "Se", "Se", "Zn", "Zn", "Zn", "Zn", "Zn", "Zn", "Se", "Se", "Se", "Se", "Se", "Se", "Y", "Y", "Y", "Y", "Y", "Y", "Se", "Ge", "Ge", "Ge", "Ge", "Ge", "Ge", "Ge", "Ge", "Ge", "Y", "Y", "Y", "Y", "Y", "Y", "Ge", "Ge", "Ge", "Ge", "Ge", "Ge", "Ge", "Ge", "Ge", "Ge", "Y", "Y", "Y", "Y", "Y", "Y", "Ge", "Ge", "Ge", "Ge", "Ge", "Ge", "Ge", "Ge", "Ge", "Ge", "Y", "Y", "Y", "Y", "Y", "Y"], "cartesian_positions_angstrom": [[1.996, 12.02, -16.232], [6.003, 12.016, -16.169], [1.999, 4.074, -15.833], [2.0, 7.94, -15.829], [6.008, 7.506, -15.356], [6.007, 4.499, -15.356], [6.008, 2.003, -14.552], [6.007, 10.008, -14.553], [2.003, 1.918, -14.497], [2.002, 10.095, -14.497], [7.976, 12.018, -13.521], [4.044, 12.018, -13.519], [2.004, 6.003, -13.589], [0.07, 8.074, -13.361], [3.935, 8.072, -13.357], [0.069, 3.94, -13.358], [3.936, 3.943, -13.354], [4.012, 10.077, -11.36], [8.015, 10.076, -11.362], [-0.0, 1.942, -11.361], [4.012, 1.941, -11.359], [7.852, 6.009, -11.309], [4.17, 6.011, -11.306], [2.004, 6.013, -10.037], [2.005, 10.036, -9.93], [6.014, 1.995, -9.927], [6.014, 10.028, -9.929], [2.005, 1.988, -9.931], [6.012, 6.013, -9.749], [2.005, 8.002, -8.556], [2.006, 4.022, -8.557], [6.014, 12.022, -8.5], [2.006, 0.001, -8.5], [6.014, 8.063, -8.459], [6.013, 3.96, -8.46], [0.028, 8.022, -7.086], [3.984, 4.001, -7.087], [0.028, 4.001, -7.087], [8.018, 0.001, -7.081], [3.984, 8.022, -7.087], [4.01, 12.022, -7.081], [4.001, 2.002, -5.666], [4.003, 6.011, -5.676], [4.001, 10.021, -5.666], [0.006, 2.001, -5.666], [0.004, 6.011, -5.676], [0.006, 10.021, -5.666], [6.011, 10.018, -4.25], [6.011, 2.004, -4.25], [6.011, 6.011, -4.25], [2.004, 10.018, -4.25], [2.004, 2.004, -4.25], [2.004, 6.011, -4.25], [6.011, 12.022, -2.834], [6.011, 4.007, -2.834], [6.011, 8.014, -2.834], [2.004, 12.022, -2.834], [2.004, 4.007, -2.834], [2.004, 8.014, -2.834], [0.0, 8.014, -1.417], [0.0, 0.0, -1.417], [0.0, 4.007, -1.417], [4.007, 8.014, -1.417], [4.007, 0.0, -1.417], [4.007, 4.007, -1.417], [0.0, 10.018, 0.0], [0.0, 2.004, 0.0], [0.0, 6.011, 0.0], [4.007, 10.018, 0.0], [4.007, 2.004, 0.0], [4.007, 6.011, 0.0], [2.004, 6.011, 1.417], [2.004, 10.018, 1.417], [2.004, 2.004, 1.417], [6.011, 6.011, 1.417], [6.011, 10.018, 1.417], [6.011, 2.004, 1.417], [2.004, 8.014, 2.834], [2.004, 12.022, 2.834], [2.004, 4.007, 2.834], [6.011, 8.014, 2.834], [6.011, 12.022, 2.834], [6.011, 4.007, 2.834], [4.007, 4.007, 4.25], [4.007, 8.014, 4.25], [4.007, 0.0, 4.25], [0.0, 4.007, 4.25], [0.0, 8.014, 4.25], [0.0, 0.0, 4.25], [4.005, 6.009, 5.676], [4.005, 10.018, 5.64], [4.005, 2.005, 5.676], [-0.002, 6.011, 5.679], [-0.001, 10.018, 5.666], [-0.002, 2.003, 5.679], [5.993, 10.018, 7.056], [2.018, 10.017, 7.058], [2.003, 6.009, 7.1], [2.003, 2.004, 7.1], [6.009, 2.004, 7.1], [6.009, 6.01, 7.1], [2.019, 11.996, 8.494], [5.989, 11.995, 8.494], [2.019, 8.038, 8.495], [5.989, 8.04, 8.494], [1.998, 4.006, 8.529], [6.012, 4.007, 8.527], [-0.003, 11.927, 9.869], [-0.004, 8.107, 9.869], [-0.003, 4.006, 9.968], [4.005, 11.999, 9.937], [4.005, 8.033, 9.938], [4.006, 4.005, 9.934], [8.009, 1.868, 11.249], [8.006, 6.144, 11.25], [4.005, 1.99, 11.363], [4.003, 6.021, 11.363], [3.997, 10.017, 11.411], [8.005, 10.018, 11.424], [1.981, 1.96, 13.381], [6.031, 1.968, 13.384], [1.98, 6.05, 13.382], [6.029, 6.044, 13.386], [2.02, 10.016, 13.492], [5.977, 10.016, 13.493], [0.012, 4.003, 13.569], [4.006, 4.004, 14.302], [3.999, 8.125, 14.644], [4.001, 11.904, 14.647], [8.006, 8.052, 14.419], [8.008, 11.981, 14.417], [3.994, 2.015, 15.846], [3.992, 5.995, 15.848], [7.996, 2.019, 15.866], [7.995, 5.99, 15.87], [6.048, 4.004, 16.904], [1.933, 4.003, 16.89], [5.992, 7.942, 16.98], [1.993, 7.938, 16.981], [5.994, 0.067, 16.983], [1.994, 0.07, 16.979], [8.003, 10.016, 16.074], [3.991, 10.017, 17.79], [8.0, 2.187, 18.363], [3.991, 2.477, 18.434], [7.998, 5.814, 18.366], [3.99, 5.523, 18.438], [7.998, 8.181, 19.214], [3.992, 7.977, 19.317], [7.999, -0.176, 19.216], [3.992, 0.031, 19.32], [5.988, 10.016, 20.374], [1.997, 10.016, 20.374], [6.038, 1.873, 20.543], [1.946, 1.872, 20.544], [6.036, 6.139, 20.545], [1.946, 6.141, 20.546], [7.998, 4.01, 21.308], [3.992, 4.005, 21.03], [8.0, 8.281, 21.791], [3.992, 8.457, 21.882], [8.0, 11.752, 21.795], [3.992, 11.566, 21.89], [7.998, 2.052, 22.928], [3.991, 1.966, 22.666], [7.998, 5.966, 22.934], [3.99, 6.044, 22.669], [5.942, 4.01, 23.919], [2.041, 4.009, 23.918], [6.018, 7.932, 24.056], [1.967, 7.931, 24.057], [6.019, 0.093, 24.057], [1.967, 0.094, 24.058]]}, "structure_relaxed_in_r2scan": {"lattice_angstrom": [[8.015, 0.0, 0.0], [0.0, 12.022, 0.0], [1.989, -2.001, 41.041]], "species": ["Ge", "Ge", "Ge", "Ge", "Ge", "Ge", "Ge", "Ge", "Ge", "Ge", "Y", "Y", "Se", "Y", "Y", "Y", "Y", "Se", "Se", "Se", "Se", "Se", "Se", "Zn", "Zn", "Zn", "Zn", "Zn", "Zn", "Se", "Se", "Se", "Se", "Se", "Se", "Zn", "Zn", "Zn", "Zn", "Zn", "Zn", "Se", "Se", "Se", "Se", "Se", "Se", "Zn", "Zn", "Zn", "Zn", "Zn", "Zn", "Se", "Se", "Se", "Se", "Se", "Se", "Zn", "Zn", "Zn", "Zn", "Zn", "Zn", "Se", "Se", "Se", "Se", "Se", "Se", "Zn", "Zn", "Zn", "Zn", "Zn", "Zn", "Se", "Se", "Se", "Se", "Se", "Se", "Zn", "Zn", "Zn", "Zn", "Zn", "Zn", "Se", "Se", "Se", "Se", "Se", "Se", "Zn", "Zn", "Zn", "Zn", "Zn", "Zn", "Se", "Se", "Se", "Se", "Se", "Se", "Zn", "Zn", "Zn", "Zn", "Zn", "Zn", "Se", "Se", "Se", "Se", "Se", "Se", "Y", "Y", "Y", "Y", "Y", "Y", "Se", "Ge", "Ge", "Ge", "Ge", "Ge", "Ge", "Ge", "Ge", "Ge", "Y", "Y", "Y", "Y", "Y", "Y", "Ge", "Ge", "Ge", "Ge", "Ge", "Ge", "Ge", "Ge", "Ge", "Ge", "Y", "Y", "Y", "Y", "Y", "Y", "Ge", "Ge", "Ge", "Ge", "Ge", "Ge", "Ge", "Ge", "Ge", "Ge", "Y", "Y", "Y", "Y", "Y", "Y"], "cartesian_positions_angstrom": [[2.002, 12.017, -16.263], [6.01, 12.017, -16.205], [2.002, 4.058, -15.863], [2.002, 7.956, -15.862], [6.01, 7.634, -15.422], [6.009, 4.38, -15.418], [6.009, 1.954, -14.527], [6.009, 10.058, -14.528], [2.002, 1.887, -14.524], [2.002, 10.127, -14.523], [7.985, 12.018, -13.493], [4.035, 12.018, -13.493], [2.002, 6.006, -13.61], [0.067, 8.083, -13.357], [3.939, 8.084, -13.357], [0.067, 3.93, -13.356], [3.939, 3.93, -13.356], [4.005, 10.064, -11.344], [8.017, 10.064, -11.344], [0.002, 1.95, -11.343], [4.005, 1.95, -11.344], [7.875, 6.008, -11.311], [4.145, 6.009, -11.311], [2.003, 6.01, -10.02], [2.004, 10.028, -9.917], [6.011, 2.0, -9.924], [6.011, 10.02, -9.924], [2.004, 1.992, -9.917], [6.01, 6.01, -9.777], [2.004, 7.998, -8.536], [2.004, 4.021, -8.537], [6.012, 12.02, -8.501], [2.004, -0.001, -8.49], [6.012, 8.051, -8.458], [6.011, 3.968, -8.458], [0.023, 8.02, -7.084], [3.985, 4.001, -7.084], [0.023, 4.001, -7.084], [8.013, -0.0, -7.082], [3.985, 8.02, -7.084], [4.01, 12.021, -7.082], [4.003, 2.001, -5.664], [4.004, 6.01, -5.672], [4.003, 10.02, -5.663], [0.005, 2.001, -5.664], [0.004, 6.011, -5.672], [0.005, 10.02, -5.663], [6.011, 10.018, -4.25], [6.011, 2.004, -4.25], [6.011, 6.011, -4.25], [2.004, 10.018, -4.25], [2.004, 2.004, -4.25], [2.004, 6.011, -4.25], [6.011, 12.022, -2.834], [6.011, 4.007, -2.834], [6.011, 8.014, -2.834], [2.004, 12.022, -2.834], [2.004, 4.007, -2.834], [2.004, 8.014, -2.834], [0.0, 8.014, -1.417], [0.0, 0.0, -1.417], [0.0, 4.007, -1.417], [4.007, 8.014, -1.417], [4.007, 0.0, -1.417], [4.007, 4.007, -1.417], [0.0, 10.018, 0.0], [0.0, 2.004, 0.0], [0.0, 6.011, 0.0], [4.007, 10.018, 0.0], [4.007, 2.004, 0.0], [4.007, 6.011, 0.0], [2.004, 6.011, 1.417], [2.004, 10.018, 1.417], [2.004, 2.004, 1.417], [6.011, 6.011, 1.417], [6.011, 10.018, 1.417], [6.011, 2.004, 1.417], [2.004, 8.014, 2.834], [2.004, 12.022, 2.834], [2.004, 4.007, 2.834], [6.011, 8.014, 2.834], [6.011, 12.022, 2.834], [6.011, 4.007, 2.834], [4.007, 4.007, 4.25], [4.007, 8.014, 4.25], [4.007, 0.0, 4.25], [0.0, 4.007, 4.25], [0.0, 8.014, 4.25], [0.0, 0.0, 4.25], [4.006, 6.011, 5.673], [4.005, 10.018, 5.632], [4.006, 2.003, 5.673], [-0.001, 6.012, 5.677], [-0.001, 10.018, 5.658], [-0.001, 2.003, 5.677], [5.992, 10.017, 7.043], [2.019, 10.016, 7.046], [2.004, 6.012, 7.096], [2.004, 1.999, 7.096], [6.008, 1.999, 7.095], [6.008, 6.013, 7.095], [2.021, 11.989, 8.482], [5.987, 11.988, 8.48], [2.021, 8.044, 8.482], [5.987, 8.045, 8.48], [1.999, 4.005, 8.515], [6.013, 4.006, 8.513], [-0.004, 11.907, 9.852], [-0.004, 8.123, 9.852], [-0.002, 4.005, 9.955], [4.005, 11.973, 9.925], [4.005, 8.057, 9.925], [4.007, 4.004, 9.912], [8.009, 1.856, 11.213], [8.009, 6.153, 11.213], [4.01, 1.981, 11.335], [4.01, 6.026, 11.334], [4.0, 10.015, 11.41], [8.01, 10.015, 11.423], [1.986, 1.949, 13.34], [6.033, 1.959, 13.349], [1.986, 6.057, 13.34], [6.032, 6.048, 13.348], [2.012, 10.014, 13.508], [5.99, 10.014, 13.504], [0.03, 4.004, 13.5], [4.011, 4.004, 14.339], [4.003, 8.138, 14.644], [4.003, 11.889, 14.647], [8.009, 8.022, 14.487], [8.009, 12.006, 14.487], [3.992, 2.005, 15.837], [3.992, 6.002, 15.838], [7.994, 2.091, 15.875], [7.994, 5.914, 15.875], [6.02, 4.003, 16.946], [1.962, 4.003, 16.929], [6.004, 7.94, 17.009], [1.981, 7.935, 17.007], [6.004, 0.066, 17.009], [1.981, 0.071, 17.007], [8.003, 10.014, 16.077], [3.99, 10.014, 17.689], [7.998, 2.144, 18.393], [3.991, 2.455, 18.488], [7.998, 5.861, 18.394], [3.99, 5.548, 18.489], [7.999, 8.292, 19.165], [3.991, 7.995, 19.316], [7.999, -0.288, 19.164], [3.991, 0.01, 19.317], [5.957, 10.014, 20.427], [2.026, 10.013, 20.427], [6.031, 1.83, 20.572], [1.95, 1.832, 20.57], [6.031, 6.175, 20.573], [1.95, 6.174, 20.571], [7.998, 4.004, 21.167], [3.992, 4.003, 20.974], [7.999, 8.271, 21.81], [3.992, 8.396, 21.926], [8.0, 11.758, 21.809], [3.992, 11.63, 21.927], [7.998, 2.074, 22.885], [3.99, 2.021, 22.707], [7.998, 5.934, 22.886], [3.991, 5.984, 22.708], [5.967, 4.004, 24.011], [2.016, 4.004, 24.011], [6.024, 7.902, 24.113], [1.959, 7.902, 24.113], [6.025, 0.109, 24.114], [1.958, 0.108, 24.113]]}}, {"contact_face": "(11-20)", "contact_strains_percent": [0.6, -4.0], "area_angstrom2": 96.3, "formula": "Ge40Se57Y30Zn48", "electron_barrier_eV": 1.09, "hole_barrier_eV": 1.2, "interface_energy_J_per_m2": -0.91, "rough_electron_barriers_at_the_semiconductors_upper_and_lower_faces_from_the_field_in_its_middle_eV": [1.28, 0.91], "k_mesh": [4, 2, 1], "largest_force_eV_per_angstrom": 0.101, "relaxation_settled": true, "thickest_mixed_layer_angstrom": 0.3, "contact_atoms": 70, "contact_atoms_over_3.6_angstrom_from_the_semiconductors": 52, "structure_from_the_learned_potential": {"lattice_angstrom": [[0.0, 8.015, 0.0], [-12.022, 0.0, 0.0], [2.115, 1.996, 41.286]], "species": ["Ge", "Ge", "Ge", "Ge", "Ge", "Ge", "Ge", "Ge", "Ge", "Ge", "Y", "Y", "Y", "Y", "Y", "Y", "Se", "Se", "Se", "Se", "Se", "Se", "Se", "Zn", "Zn", "Zn", "Zn", "Zn", "Zn", "Se", "Se", "Se", "Se", "Se", "Se", "Zn", "Zn", "Zn", "Zn", "Zn", "Zn", "Se", "Se", "Se", "Se", "Se", "Se", "Zn", "Zn", "Zn", "Zn", "Zn", "Zn", "Se", "Se", "Se", "Se", "Se", "Se", "Zn", "Zn", "Zn", "Zn", "Zn", "Zn", "Se", "Se", "Se", "Se", "Se", "Se", "Zn", "Zn", "Zn", "Zn", "Zn", "Zn", "Se", "Se", "Se", "Se", "Se", "Se", "Zn", "Zn", "Zn", "Zn", "Zn", "Zn", "Se", "Se", "Se", "Se", "Se", "Se", "Zn", "Zn", "Zn", "Zn", "Zn", "Zn", "Se", "Se", "Se", "Se", "Se", "Se", "Zn", "Zn", "Zn", "Zn", "Zn", "Zn", "Se", "Se", "Se", "Se", "Se", "Se", "Y", "Y", "Y", "Y", "Se", "Se", "Y", "Y", "Ge", "Ge", "Ge", "Ge", "Ge", "Ge", "Ge", "Ge", "Ge", "Ge", "Y", "Y", "Y", "Y", "Y", "Y", "Ge", "Ge", "Ge", "Ge", "Ge", "Ge", "Ge", "Ge", "Ge", "Ge", "Y", "Y", "Y", "Y", "Y", "Y", "Ge", "Ge", "Ge", "Ge", "Ge", "Ge", "Ge", "Ge", "Ge", "Ge", "Y", "Y", "Y", "Y", "Y", "Y"], "cartesian_positions_angstrom": [[-8.006, 2.001, -16.192], [-8.006, 6.009, -16.136], [-3.844, 2.0, -15.81], [-0.124, 1.999, -15.818], [-3.537, 6.007, -15.454], [-0.453, 6.007, -15.46], [-6.055, 2.0, -14.494], [-9.949, 1.998, -14.492], [-10.028, 6.008, -14.548], [-5.986, 6.009, -14.546], [-8.006, 4.036, -13.521], [-8.006, 7.983, -13.518], [-4.093, 0.079, -13.374], [-11.918, 0.081, -13.384], [-4.1, 3.928, -13.369], [-11.911, 3.924, -13.379], [-2.002, 2.012, -13.489], [-8.013, 6.01, -11.424], [-8.009, 2.005, -11.432], [-0.036, 6.012, -11.422], [-3.971, 6.013, -11.413], [-11.864, 2.002, -11.208], [-4.162, 2.003, -11.203], [-10.006, 6.012, -9.975], [-6.024, 6.013, -9.971], [-2.001, 2.005, -9.954], [-2.001, 6.013, -9.915], [-9.891, 2.005, -9.848], [-6.133, 2.005, -9.843], [-2.0, 0.002, -8.52], [-2.001, 4.008, -8.521], [-9.991, 4.042, -8.502], [-6.034, 4.042, -8.498], [-9.991, 7.982, -8.502], [-6.034, 7.982, -8.499], [-12.013, -0.002, -7.097], [-12.014, 4.01, -7.097], [-4.009, 4.011, -7.096], [-4.009, -0.001, -7.096], [-8.013, 4.033, -7.06], [-8.013, 7.991, -7.06], [-8.015, 6.011, -5.637], [-8.015, 2.004, -5.676], [-4.007, 6.011, -5.674], [-4.009, 2.004, -5.681], [-12.022, 6.011, -5.675], [-12.019, 2.004, -5.681], [-6.011, 2.004, -4.25], [-6.011, 6.011, -4.25], [-2.004, 2.004, -4.25], [-2.004, 6.011, -4.25], [-10.018, 2.004, -4.25], [-10.018, 6.011, -4.25], [-6.011, 4.007, -2.834], [-6.011, 8.014, -2.834], [-2.004, 4.007, -2.834], [-2.004, 8.014, -2.834], [-10.018, 4.007, -2.834], [-10.018, 8.014, -2.834], [-4.007, 8.014, -1.417], [-4.007, 4.007, -1.417], [0.0, 8.014, -1.417], [0.0, 4.007, -1.417], [-8.014, 8.014, -1.417], [-8.014, 4.007, -1.417], [-4.007, 2.004, 0.0], [-4.007, 6.011, 0.0], [0.0, 2.004, 0.0], [-12.022, 6.011, 0.0], [-8.014, 2.004, 0.0], [-8.014, 6.011, 0.0], [-2.004, 6.011, 1.417], [-2.004, 2.004, 1.417], [-10.018, 6.011, 1.417], [-10.018, 2.004, 1.417], [-6.011, 6.011, 1.417], [-6.011, 2.004, 1.417], [-2.004, 8.014, 2.834], [-2.004, 4.007, 2.834], [-10.018, 8.014, 2.834], [-10.018, 4.007, 2.834], [-6.011, 8.014, 2.834], [-6.011, 4.007, 2.834], [0.0, 4.007, 4.25], [0.0, 8.014, 4.25], [-8.014, 4.007, 4.25], [-8.014, 8.014, 4.25], [-4.007, 4.007, 4.25], [-4.007, 8.014, 4.25], [-0.027, 6.011, 5.663], [-0.027, 2.003, 5.663], [-8.014, 6.01, 5.679], [-8.014, 2.003, 5.679], [-3.988, 6.01, 5.66], [-3.987, 2.003, 5.66], [-10.047, 6.013, 7.068], [-10.047, 2.005, 7.068], [-5.984, 2.003, 7.074], [-5.984, 6.01, 7.074], [-2.009, 6.01, 7.112], [-2.009, 2.003, 7.112], [-10.071, 0.001, 8.48], [-10.072, 4.008, 8.48], [-5.955, 4.006, 8.485], [-5.956, -0.001, 8.485], [-2.012, -0.001, 8.547], [-2.013, 4.006, 8.548], [-8.012, 4.009, 9.8], [-8.011, 8.016, 9.804], [-0.008, 4.005, 9.959], [-0.007, -0.003, 9.958], [-4.007, -0.006, 9.984], [-4.008, 4.002, 9.987], [-8.021, 2.007, 11.159], [-8.02, 6.011, 11.159], [-0.064, 2.0, 11.421], [-0.064, 6.009, 11.421], [-3.976, 1.997, 11.451], [-3.976, 6.007, 11.451], [-6.07, 6.01, 13.383], [-6.07, 2.003, 13.383], [-10.022, 2.002, 13.351], [-10.022, 6.01, 13.351], [-8.093, 4.008, 13.711], [-8.09, 0.001, 13.701], [-1.987, 6.007, 13.609], [-1.988, 1.998, 13.608], [-4.021, 4.002, 14.551], [-4.012, -0.006, 14.567], [-11.933, -0.007, 14.619], [-11.945, 4.001, 14.611], [-6.132, 8.004, 15.9], [-6.121, 3.997, 15.928], [-1.965, -0.011, 16.119], [-1.978, 3.997, 16.12], [-9.864, -0.012, 16.17], [-9.864, 3.996, 16.152], [-11.927, 2.001, 17.052], [-11.927, 5.992, 17.052], [-7.993, 1.995, 17.315], [-7.992, 5.995, 17.315], [-3.92, 1.993, 17.161], [-3.919, 5.999, 17.162], [-5.835, 3.994, 18.387], [-5.845, -0.014, 18.364], [-1.256, 3.998, 18.785], [-1.293, -0.01, 18.726], [-10.45, 3.997, 18.701], [-10.494, -0.011, 18.7], [-8.025, 3.994, 19.6], [-8.038, -0.014, 19.58], [-3.714, 3.995, 19.587], [-3.731, -0.012, 19.583], [-5.881, 1.975, 20.659], [-5.881, 6.016, 20.659], [-1.982, 1.966, 20.851], [-1.983, 6.028, 20.851], [-9.838, 1.97, 20.843], [-9.837, 6.021, 20.844], [-11.931, 3.998, 21.386], [-11.927, -0.01, 21.614], [-7.456, 3.995, 22.143], [-7.558, -0.012, 22.128], [-4.314, 3.996, 22.139], [-4.251, -0.01, 22.158], [-1.953, 3.997, 23.0], [-1.882, -0.012, 23.223], [-9.835, 3.995, 22.994], [-9.913, -0.012, 23.21], [-11.901, 2.04, 24.16], [-11.901, 5.953, 24.162], [-7.975, 1.983, 24.345], [-7.975, 6.01, 24.345], [-3.806, 1.988, 24.356], [-3.806, 6.006, 24.356]]}, "structure_relaxed_in_r2scan": {"lattice_angstrom": [[0.0, 8.015, 0.0], [-12.022, 0.0, 0.0], [2.131, 1.995, 41.337]], "species": ["Ge", "Ge", "Ge", "Ge", "Ge", "Ge", "Ge", "Ge", "Ge", "Ge", "Y", "Y", "Y", "Y", "Y", "Y", "Se", "Se", "Se", "Se", "Se", "Se", "Se", "Zn", "Zn", "Zn", "Zn", "Zn", "Zn", "Se", "Se", "Se", "Se", "Se", "Se", "Zn", "Zn", "Zn", "Zn", "Zn", "Zn", "Se", "Se", "Se", "Se", "Se", "Se", "Zn", "Zn", "Zn", "Zn", "Zn", "Zn", "Se", "Se", "Se", "Se", "Se", "Se", "Zn", "Zn", "Zn", "Zn", "Zn", "Zn", "Se", "Se", "Se", "Se", "Se", "Se", "Zn", "Zn", "Zn", "Zn", "Zn", "Zn", "Se", "Se", "Se", "Se", "Se", "Se", "Zn", "Zn", "Zn", "Zn", "Zn", "Zn", "Se", "Se", "Se", "Se", "Se", "Se", "Zn", "Zn", "Zn", "Zn", "Zn", "Zn", "Se", "Se", "Se", "Se", "Se", "Se", "Zn", "Zn", "Zn", "Zn", "Zn", "Zn", "Se", "Se", "Se", "Se", "Se", "Se", "Y", "Y", "Y", "Y", "Se", "Se", "Y", "Y", "Ge", "Ge", "Ge", "Ge", "Ge", "Ge", "Ge", "Ge", "Ge", "Ge", "Y", "Y", "Y", "Y", "Y", "Y", "Ge", "Ge", "Ge", "Ge", "Ge", "Ge", "Ge", "Ge", "Ge", "Ge", "Y", "Y", "Y", "Y", "Y", "Y", "Ge", "Ge", "Ge", "Ge", "Ge", "Ge", "Ge", "Ge", "Ge", "Ge", "Y", "Y", "Y", "Y", "Y", "Y"], "cartesian_positions_angstrom": [[-8.015, 2.002, -16.175], [-8.016, 6.01, -16.229], [-3.873, 2.002, -15.858], [-0.114, 2.003, -15.852], [-3.579, 6.01, -15.534], [-0.457, 6.01, -15.476], [-6.069, 2.002, -14.516], [-9.954, 2.002, -14.508], [-9.995, 6.01, -14.567], [-6.031, 6.01, -14.575], [-8.006, 4.047, -13.504], [-8.006, 7.974, -13.504], [-4.105, 0.073, -13.379], [-11.9, 0.07, -13.354], [-4.105, 3.933, -13.38], [-11.9, 3.936, -13.356], [-1.996, 2.003, -13.514], [-8.013, 6.01, -11.398], [-8.013, 2.003, -11.425], [-0.016, 6.01, -11.392], [-3.98, 6.01, -11.415], [-11.878, 2.003, -11.2], [-4.149, 2.004, -11.213], [-10.003, 6.011, -9.947], [-6.019, 6.012, -9.957], [-2.006, 2.005, -9.946], [-2.004, 6.012, -9.916], [-9.895, 2.004, -9.845], [-6.126, 2.005, -9.85], [-2.003, -0.0, -8.517], [-2.003, 4.009, -8.517], [-9.992, 4.036, -8.489], [-6.03, 4.037, -8.494], [-9.992, 7.987, -8.489], [-6.03, 7.986, -8.494], [-12.018, -0.002, -7.092], [-12.018, 4.01, -7.092], [-4.009, 4.01, -7.092], [-4.008, -0.002, -7.092], [-8.011, 4.032, -7.056], [-8.011, 7.991, -7.056], [-8.014, 6.011, -5.636], [-8.013, 2.004, -5.675], [-4.007, 6.011, -5.674], [-4.008, 2.004, -5.68], [-12.022, 6.011, -5.674], [-12.021, 2.004, -5.68], [-6.011, 2.004, -4.25], [-6.011, 6.011, -4.25], [-2.004, 2.004, -4.25], [-2.004, 6.011, -4.25], [-10.018, 2.004, -4.25], [-10.018, 6.011, -4.25], [-6.011, 4.007, -2.834], [-6.011, 8.014, -2.834], [-2.004, 4.007, -2.834], [-2.004, 8.014, -2.834], [-10.018, 4.007, -2.834], [-10.018, 8.014, -2.834], [-4.007, 8.014, -1.417], [-4.007, 4.007, -1.417], [0.0, 8.014, -1.417], [0.0, 4.007, -1.417], [-8.014, 8.014, -1.417], [-8.014, 4.007, -1.417], [-4.007, 2.004, 0.0], [-4.007, 6.011, 0.0], [0.0, 2.004, 0.0], [-12.022, 6.011, 0.0], [-8.014, 2.004, 0.0], [-8.014, 6.011, 0.0], [-2.004, 6.011, 1.417], [-2.004, 2.004, 1.417], [-10.018, 6.011, 1.417], [-10.018, 2.004, 1.417], [-6.011, 6.011, 1.417], [-6.011, 2.004, 1.417], [-2.004, 8.014, 2.834], [-2.004, 4.007, 2.834], [-10.018, 8.014, 2.834], [-10.018, 4.007, 2.834], [-6.011, 8.014, 2.834], [-6.011, 4.007, 2.834], [0.0, 4.007, 4.25], [0.0, 8.014, 4.25], [-8.014, 4.007, 4.25], [-8.014, 8.014, 4.25], [-4.007, 4.007, 4.25], [-4.007, 8.014, 4.25], [-0.027, 6.011, 5.657], [-0.027, 2.003, 5.657], [-8.017, 6.011, 5.674], [-8.017, 2.003, 5.674], [-3.99, 6.011, 5.657], [-3.99, 2.003, 5.657], [-10.048, 6.011, 7.069], [-10.048, 2.003, 7.068], [-5.988, 2.001, 7.074], [-5.988, 6.01, 7.074], [-2.009, 6.01, 7.115], [-2.009, 2.002, 7.115], [-10.072, -0.001, 8.47], [-10.073, 4.007, 8.47], [-5.961, 4.005, 8.474], [-5.962, -0.002, 8.477], [-2.012, -0.002, 8.541], [-2.012, 4.005, 8.541], [-8.016, 4.005, 9.808], [-8.017, 8.013, 9.814], [-0.005, 4.005, 9.961], [-0.004, -0.002, 9.96], [-4.012, -0.004, 9.981], [-4.014, 4.004, 9.98], [-8.034, 2.004, 11.157], [-8.034, 6.006, 11.157], [-0.052, 2.0, 11.414], [-0.052, 6.009, 11.414], [-3.978, 2.001, 11.43], [-3.978, 6.006, 11.43], [-6.077, 6.012, 13.367], [-6.077, 1.993, 13.367], [-10.026, 2.002, 13.373], [-10.026, 6.004, 13.373], [-8.079, 4.004, 13.692], [-8.093, -0.004, 13.674], [-1.992, 6.008, 13.597], [-1.992, 1.995, 13.597], [-4.051, 4.001, 14.561], [-4.027, -0.006, 14.542], [-11.986, -0.007, 14.686], [-11.972, 4.0, 14.671], [-6.121, 8.006, 15.913], [-6.137, 3.999, 15.957], [-2.006, -0.008, 16.163], [-2.018, 4.0, 16.116], [-9.849, -0.01, 16.141], [-9.854, 3.998, 16.135], [-11.966, 2.007, 17.048], [-11.966, 5.991, 17.048], [-7.994, 1.991, 17.271], [-7.994, 6.005, 17.27], [-3.974, 1.99, 17.102], [-3.974, 6.007, 17.103], [-5.858, 3.997, 18.413], [-5.868, -0.01, 18.371], [-1.14, 4.0, 18.879], [-1.089, -0.008, 18.864], [-10.439, 3.998, 18.666], [-10.449, -0.01, 18.629], [-8.042, 3.998, 19.587], [-8.038, -0.01, 19.587], [-3.696, 3.998, 19.537], [-3.708, -0.009, 19.544], [-5.89, 1.977, 20.645], [-5.89, 6.017, 20.645], [-2.002, 1.964, 20.86], [-2.002, 6.032, 20.86], [-9.839, 1.97, 20.835], [-9.839, 6.024, 20.835], [-11.94, 3.997, 21.416], [-11.923, -0.01, 21.62], [-7.447, 3.997, 22.142], [-7.542, -0.01, 22.137], [-4.255, 3.997, 22.061], [-4.227, -0.01, 22.081], [-1.931, 3.997, 23.021], [-1.89, -0.01, 23.231], [-9.818, 3.997, 22.998], [-9.887, -0.01, 23.213], [-11.876, 2.026, 24.21], [-11.876, 5.968, 24.211], [-7.979, 1.987, 24.379], [-7.978, 6.008, 24.379], [-3.794, 1.993, 24.354], [-3.794, 6.002, 24.354]]}}], "notes_on_the_results": {"notes": ["in cells 1 and 2 the two interfaces together are rich in the semiconductor's anions, as the search could choose among a face's endings and add atoms; a real contact with fewer to draw on could have another barrier", "a negative interface energy may mean that the two crystals gain by reacting, or may come from where a free chemical potential was put in its range. The barrier is that of the arrangements found, and another search could give a different one", "the search could add or remove atoms at the chemical potentials given, as if from a reservoir, and the interface energy includes what that gained; had the two crystals been their only source, with pure elements left over, the same cells would give 0.18 J/m², or less if those elements reacted in turn", "the calculated gap is 0.2 to 0.4 eV narrower than the measured one"]}, "run_times": ["structure search with the learned potential PET-MAD, 3 runs (107 to 175 atoms): 292 to 425 s each on 16 vCPUs (Intel Xeon).", "r²SCAN relaxation in our DFT code, 2 runs (173 to 175 atoms): 117 to 155 s each on 60 vCPUs (AMD EPYC).", "r²SCAN single point in our DFT code (173 atoms): 322 s on 60 vCPUs (AMD EPYC).", "r²SCAN single point in our DFT code (175 atoms): 140 s on 60 vCPUs (AMD EPYC)."]}